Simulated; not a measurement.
{"formula": "Lu4Hf3O12", "space_group": "P-1", "property": "electric field gradients and quadrupole couplings", "method": {"name": "r²SCAN", "program": "dft", "known_error": "In our tests on 74 crystals, 83 quadrupole couplings of various elements lay typically 10% from the measured ones, and within 25% four times in five, though small ones can be far off."}, "notes": ["The gradients are for atoms at rest. Vzz is the tensor's principal value of largest size. A coupling is the size of eQVzz/h, for the isotope's tabulated quadrupole moment Q (Stone, IAEA, INDC(NDS)-0833, 2021). A site's number counts its element's sites in the structure's order.", "Spin–orbit coupling is left out, which can move the gradients at and beside Lu and Hf. In our tests it moved some heavy elements' by next to nothing, and Bi's in Bi₂Se₃ by over half.", "The remaining notes are on the crystal's structure and ground state.", "The gap in r²SCAN is typically 20 to 30% too narrow, by our tests.", "With spin–orbit coupling a gap in r²SCAN is usually too narrow, so it needn't be nearer the real one than the gap without."], "caution": "Some of these results are doubtful; see the notes after them.", "values": {"sites": {"Lu1": {"Vzz_1e21_V_per_m2": 20.2, "asymmetry": 0.73, "isotope": "175Lu", "quadrupole_coupling_size_MHz": 1709, "highest_NQR_line_MHz": 345}, "Lu2": {"Vzz_1e21_V_per_m2": 13.9, "asymmetry": 0.55, "isotope": "175Lu", "quadrupole_coupling_size_MHz": 1175, "highest_NQR_line_MHz": 244}, "Lu3": {"Vzz_1e21_V_per_m2": -20.8, "asymmetry": 0.24, "isotope": "175Lu", "quadrupole_coupling_size_MHz": 1758, "highest_NQR_line_MHz": 375}, "Lu4": {"Vzz_1e21_V_per_m2": -16.6, "asymmetry": 0.57, "isotope": "175Lu", "quadrupole_coupling_size_MHz": 1402, "highest_NQR_line_MHz": 290}, "Hf1": {"Vzz_1e21_V_per_m2": 20.2, "asymmetry": 0.34, "isotope": "177Hf", "quadrupole_coupling_size_MHz": 1648, "highest_NQR_line_MHz": 349}, "Hf2": {"Vzz_1e21_V_per_m2": 23.9, "asymmetry": 0.59, "isotope": "177Hf", "quadrupole_coupling_size_MHz": 1950, "highest_NQR_line_MHz": 403}, "Hf3": {"Vzz_1e21_V_per_m2": 28.7, "asymmetry": 0.24, "isotope": "177Hf", "quadrupole_coupling_size_MHz": 2339, "highest_NQR_line_MHz": 499}, "O1": {"Vzz_1e21_V_per_m2": -2.35, "asymmetry": 0.71, "Vzz_axis": "at 75° to its shortest bond (to Hf)", "isotope": "17O", "quadrupole_coupling_size_MHz": 1.45, "highest_NQR_line_MHz": 0.404}, "O2": {"Vzz_1e21_V_per_m2": 2.98, "asymmetry": 0.19, "Vzz_axis": "at 30° to its shortest bond (to Hf)", "isotope": "17O", "quadrupole_coupling_size_MHz": 1.85, "highest_NQR_line_MHz": 0.55}, "O3": {"Vzz_1e21_V_per_m2": -1.9, "asymmetry": 0.89, "Vzz_axis": "at 70° to its shortest bond (to Hf)", "isotope": "17O", "quadrupole_coupling_size_MHz": 1.17, "highest_NQR_line_MHz": 0.316}, "O4": {"Vzz_1e21_V_per_m2": -2.26, "asymmetry": 0.87, "Vzz_axis": "at 35° to its shortest bond (to Lu)", "isotope": "17O", "quadrupole_coupling_size_MHz": 1.4, "highest_NQR_line_MHz": 0.378}, "O5": {"Vzz_1e21_V_per_m2": -1.95, "asymmetry": 0.68, "Vzz_axis": "at 24° to its shortest bond (to Hf)", "isotope": "17O", "quadrupole_coupling_size_MHz": 1.21, "highest_NQR_line_MHz": 0.337}, "O6": {"Vzz_1e21_V_per_m2": 1.81, "asymmetry": 0.76, "Vzz_axis": "at 88° to its shortest bond (to Hf)", "isotope": "17O", "quadrupole_coupling_size_MHz": 1.12, "highest_NQR_line_MHz": 0.309}, "O7": {"Vzz_1e21_V_per_m2": 2.56, "asymmetry": 0.75, "Vzz_axis": "at 85° to its shortest bond (to Lu)", "isotope": "17O", "quadrupole_coupling_size_MHz": 1.58, "highest_NQR_line_MHz": 0.436}, "O8": {"Vzz_1e21_V_per_m2": 2.31, "asymmetry": 0.28, "Vzz_axis": "at 25° to its shortest bond (to Hf)", "isotope": "17O", "quadrupole_coupling_size_MHz": 1.43, "highest_NQR_line_MHz": 0.422}, "O9": {"Vzz_1e21_V_per_m2": 1.85, "asymmetry": 0.39, "Vzz_axis": "at 17° to its shortest bond (to Hf)", "isotope": "17O", "quadrupole_coupling_size_MHz": 1.15, "highest_NQR_line_MHz": 0.334}, "O10": {"Vzz_1e21_V_per_m2": -1.45, "asymmetry": 0.74, "Vzz_axis": "at 45° to its shortest bond (to Hf)", "isotope": "17O", "quadrupole_coupling_size_MHz": 0.895, "highest_NQR_line_MHz": 0.247}, "O11": {"Vzz_1e21_V_per_m2": -2.04, "asymmetry": 0.84, "Vzz_axis": "at 34° to its shortest bond (to Hf)", "isotope": "17O", "quadrupole_coupling_size_MHz": 1.26, "highest_NQR_line_MHz": 0.342}, "O12": {"Vzz_1e21_V_per_m2": 1.41, "asymmetry": 0.54, "Vzz_axis": "at 89° to its shortest bond (to Hf)", "isotope": "17O", "quadrupole_coupling_size_MHz": 0.873, "highest_NQR_line_MHz": 0.249}}}, "structure": {"cell": {"a": 6.264, "b": 6.342, "c": 12.571, "alpha": 99.37, "beta": 99.27, "gamma": 99.38}, "sites": [["Lu", "2i", 0.1112, 0.1346, 0.403], ["Lu", "2i", 0.1888, 0.3897, 0.6822], ["Lu", "2i", 0.2014, 0.3893, 0.1817], ["Lu", "2i", 0.3584, 0.6904, 0.9468], ["Hf", "2i", 0.1084, 0.143, 0.9059], ["Hf", "2i", 0.3536, 0.6744, 0.4468], ["Hf", "2i", 0.4931, 0.9942, 0.7478], ["O", "2i", 0.0701, 0.4158, 0.8419], ["O", "2i", 0.0694, 0.8314, 0.9626], ["O", "2i", 0.0886, 0.8195, 0.4623], ["O", "2i", 0.0898, 0.4306, 0.3424], ["O", "2i", 0.1787, 0.0564, 0.7146], ["O", "2i", 0.1824, 0.0387, 0.2037], ["O", "2i", 0.3141, 0.4085, 0.0309], ["O", "2i", 0.3267, 0.4248, 0.5357], ["O", "2i", 0.4216, 0.6944, 0.2908], ["O", "2i", 0.4246, 0.681, 0.7783], ["O", "2i", 0.4279, 0.0813, 0.9066], ["O", "2i", 0.4662, 0.1081, 0.4113]], "relaxed_in": "r²SCAN", "starting_structure": "a calculated one from the Materials Project"}, "ground_state": {"method": "r²SCAN", "program": "dft", "energy_above_hull_meV_per_atom": 0, "magnetic_order": "none"}, "notes_on_the_results": {"notes": ["By Löwdin's projections, O1's p orbital along the axis of Vzz holds 1.70 electrons, and the two across it 1.66 each on average; O2's p orbital along the axis of Vzz holds 1.64 electrons, and the two across it 1.69 each on average; O7's p orbital along the axis of Vzz holds 1.64 electrons, and the two across it 1.68 each on average. These counts move charge from anions to cations, so they compare only between sites with like neighbours, and to about 0.03 electron. In our tests an imbalance of under 0.2 electron followed the gradient poorly.", "Where the asymmetry is near 1, Vzz's sign and axis say little.", "The remaining notes are on the crystal's structure and ground state.", "The ground state's band edges weren't searched for again with spin–orbit coupling, so its gap with that may be too wide."]}, "run_times": {"this_property": ["r²SCAN single point with electric field gradients (38 atoms, 100 k-points): 55 s on 16 vCPUs (AMD EPYC).", "r²SCAN single point (38 atoms, 100 k-points): 80 s on 16 vCPUs (AMD EPYC).", "Together these used 36 vCPU-minutes."]}}